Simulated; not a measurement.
{"formula": "MgRhPtAl", "space_group": "F-43m", "property": "orbital make-up of the electronic states", "method": {"name": "r²SCAN, with Löwdin's projections of the states", "program": "our DFT code", "known_error": "In our tests on 61 crystals, our DFT code and VASP agreed within 0.05 eV on a centre and 1 point on a share nine times in ten, but another choice of orbitals often changes a share by 10 to 60% of itself, and typically moves a centre by 0.1 eV, or by 0.3 for an early metal's d and 0.7 for a metal's p."}, "notes": ["Our DFT code projects the states on free atoms' orbitals, made orthogonal by Löwdin's method, and our own script averages over energy, so counts and shares are approximate.", "A shell's centre is the mean energy of the middle 80% of its filled states, over all its element's atoms, and its marks are the means around their 10% and 90% points. Its count includes its share of the bonds, so a formally empty shell has one too.", "Energies are from the Fermi level, and states are counted down to −12 eV, or −17 for Al 3p. A shell may have gaps between its marks, so its centre is a mean and needn't be a level. Weight in a distant band can pull a mark far out, and the centre too.", "Densities of states are of both spins, and are converged to about 5%, except beside narrow peaks and in dips. Those at the Fermi level are averaged over about 0.1 eV, so beside a steep edge they take in its tail.", "The rest of the states lies in shells that aren't named, such as most elements' outer s, or in no orbital, as between the atoms. Most metals' empty p shells aren't projected on, so their neighbours' counts and shares take in part of that weight.", "These states are calculated without spin–orbit coupling, which would split Pt 5d."], "values": {"filled_shells": {"Rh 4d": {"electrons_per_atom": 8.7, "centre_eV": -3.0, "lower_mark_eV": -5.4, "upper_mark_eV": -1.7}, "Pt 5d": {"electrons_per_atom": 9.2, "centre_eV": -4.4, "lower_mark_eV": -5.9, "upper_mark_eV": -2.4}, "Al 3p": {"electrons_per_atom": 2.4, "centre_eV": -4.43, "lower_mark_eV": -7.2, "upper_mark_eV": -1.3}}, "states_at_the_fermi_level_per_eV_per_atom": 0.43, "mean_states_per_eV_per_atom_in_ranges_from_the_fermi_level": {"−1.5 to 0 eV": 0.21, "−0.3 to 0 eV": 0.21, "0 to 0.3 eV": 0.59, "0 to 1.5 eV": 0.39}, "shares_at_the_fermi_level_percent": {"Rh 4d": 44, "Al 3p": 21, "Pt 5d": 18, "the rest": 17}, "states_at_the_fermi_level_per_eV_per_atom_of_its_element": {"Rh 4d": 0.77, "Pt 5d": 0.32, "Al 3p": 0.36}}, "structure": {"cell": {"a": 6.098}, "sites": [["Mg", "4a", 0, 0, 0], ["Rh", "4c", 0.25, 0.25, 0.25], ["Pt", "4d", 0.75, 0.75, 0.75], ["Al", "4b", 0.5, 0.5, 0.5]], "relaxed_in": "r²SCAN", "starting_structure": "a calculated one from the Alexandria database"}, "ground_state": {"method": "r²SCAN", "program": "our DFT code", "energy_above_hull_meV_per_atom": 66, "magnetic_order": "none"}, "notes_on_the_results": {"notes": ["Within 1.5 eV of the Fermi level the density of states, per eV and atom and averaged over about 0.1 eV, is highest (0.61) at +0.10 eV. It stays above half of that from −0.08 to +1.03 eV. Within 1.5 eV of the Fermi level it is lowest (0.12) at −0.55 eV."]}, "run_times": {"this_property": ["Our DFT code, r²SCAN single point with density of states (4 atoms, 10×10×10 k-mesh, 19×19×19 k-mesh for the density of states): 17 s on 4 vCPUs (AMD EPYC)."]}}